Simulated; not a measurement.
{"formula": "BiPtTe", "space_group": "P2_13", "property": "optical response and colour of a metal", "method": {"name": "r²SCAN+rVV10", "program": "dft", "known_error": "In our tests on 21 metals, its reflectance near 633 nm missed the measured one by 4 percentage points in the median, but by 19 to 28 in copper, TiN and AuAl₂, and in an earlier test by 38 in VN."}, "notes": ["The spectrum is that of independent particles, without local fields or spin–orbit coupling. The free electrons' damping isn't calculated, but taken as 0.1 eV. The transitions between bands are smeared by 0.1 eV, and their lifetimes, which would smooth peaks and dips, are left out.", "A reflectance is a flat surface's at normal incidence, and the colour is that of its mirror reflection in daylight. They and ε are means over polarisations. The film is free-standing and has that mean ε, and the sunlight is AM1.5G. The sphere is far smaller than the wavelength, and a value for a range is a mean over photon energy.", "The lowest plasmon is taken as the first energy at which ε₁ rises through zero with an ε₂ under 2, or under 5 if that zero is sharp. The strongest peak of energy loss can lie far higher. Over 8 eV ε₁ often grazes zero, so the plasmon can be many eV wide, and another zero could have counted. Its energy hasn't been tested against measurement."], "values": {"unscreened_plasma_energy_of_free_electrons_eV": 3.89, "lowest_plasmon_eV": 17.9, "interband_onset_eV": null, "reflectance_percent": {"450 nm": 57, "550 nm": 52, "633 nm": 55, "650 nm": 55}, "permittivity_at_633_nm": {"ε1": 5.1, "ε2": 25}, "interband_ε2": {"0.5 eV": 58, "0.75 eV": 32, "1 eV": 20, "1.25 eV": 22, "1.5 eV": 18, "2 eV": 24, "3 eV": 17, "5 eV": 7.9}, "colour_CIELAB": {"L*": 78, "a*": 2, "b*": -3, "C*": 4}, "sunlight_absorbed_by_an_opaque_piece_percent": 45, "daylight_through_a_10_nm_film_percent": 19, "absorption_of_a_small_sphere_in_water_um2_per_um3": {"400 to 700 nm": 11, "700 to 1350 nm": 5.3}, "mean_interband_ε2_from_800_to_2500_nm": 27}, "structure": {"cell": {"a": 6.69}, "sites": [["Bi", "4a", 0.3688, 0.3688, 0.3688], ["Pt", "4a", 0.0043, 0.0043, 0.0043], ["Te", "4a", 0.6268, 0.6268, 0.6268]], "relaxed_in": "r²SCAN+rVV10", "starting_structure": "a calculated one from the Materials Project"}, "ground_state": {"method": "r²SCAN+rVV10", "program": "dft", "energy_above_hull_meV_per_atom": 0, "magnetic_order": "none"}, "notes_on_the_results": {"notes": ["The mean ε₁ first rises through zero at 1.01 eV, but with an ε₂ of 21 that is too damped to count as a plasmon. The lowest zero that is sharp, or has little loss, is the plasmon at 17.90 eV.", "Up to 8 eV, the mean ε₂ of the transitions between bands has a local peak of 26 at 1.8 eV. It is already over 1 at 0.3 eV, the lowest energy that is looked at, so no onset is given. A clear window, in which it stays under 1 just above the plasmon, is looked for only where the plasmon lies under 5 eV.", "Between 0.5 and 5 eV, a small sphere of it in water absorbs with its most prominent peak at 1.39 eV, where its cross-section for each volume is 6.3 μm² per μm³ and ε is 6.2 + 19i. By 5 eV that cross-section has risen further, to 67. The sphere's plasmon needs ε₁ near −3.5 and a small ε₂.", "The remaining notes are on the crystal's structure and ground state.", "An estimate puts this formula's other structure higher. It rests on a stored DFT result in the DFT code's r²SCAN, shifted by a fit to the scale of the DFT code's r²SCAN+rVV10. Only the shift depends on a structure that a learned potential relaxed."]}, "run_times": {"this_property": ["r²SCAN+rVV10 single point with independent-particle optics (12 atoms, 250 k-points, 103 empty bands): 34 min on 4 vCPUs (AMD EPYC)."]}}